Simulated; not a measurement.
{"formula": "Rb2AgPu3O12", "space_group": "R-3m", "property": "refractive index and optical absorption", "method": {"name": "r²SCAN by independent particles, moved to HSE06's gap, without excitons, local fields, phonons or spin–orbit coupling", "program": "dft", "known_error": "We have no test on magnets, and in our tests on 54 other crystals with direct gaps over 1.2 eV, it missed the refractive index measured below the gap by 3% on average."}, "notes": ["Spin–orbit coupling, which is left out, splits a partly filled f shell, and may change the gap and this spectrum markedly.", "The onsets share the error of HSE06's gap. We have no test on such magnets, and in our tests on four magnetic dioxides of actinides HSE06 missed the measured gap by 0.3 eV on average.", "Coordinates of k are in the reciprocal axes of the conventional cell.", "The remaining notes are on the crystal's structure and ground state.", "A partly filled 5f shell has several states in r²SCAN, and a calculation can end in one that is up to 0.1 eV per atom above the lowest, with another gap and another ranking of the magnetic orders.", "r²SCAN puts the filled 5f levels of plutonium too high and the empty ones too low, so the real gap may be much wider than r²SCAN's, as it was by 1.5 to 2 eV in our tests of three dioxides.", "With spin–orbit coupling a gap in r²SCAN is usually too narrow, so it needn't be nearer the real one than the gap without.", "r²SCAN can choose the wrong magnetic order, or give one to a crystal that really has none."], "caution": "Some of these results are doubtful; see the notes after them.", "values": {"refractive_index_at_long_wavelengths": 2.29, "electronic_permittivity": 5.23, "refractive_index_at_589_nm": 2.57, "refractive_index_at_589_nm_by_polarisation": {"across c": 2.66, "along c": 2.38}, "birefringence_at_long_wavelengths": 0.106, "birefringence_at_589_nm": 0.283, "abbe_number": null, "onset_of_direct_absorption_at_1_per_μm_eV": 2.26, "onset_above_band_gap_eV": 0.11, "onset_of_direct_absorption_at_10_per_μm_eV": 2.82, "direct_absorption_at_589_nm_per_μm": 0, "efficiency_of_an_ideal_solar_cell_0.5_μm_thick_by_direct_absorption_percent": 15.8}, "structure": {"cell": {"a": 7.977, "c": 17.003}, "sites": [["Rb", "6c", 0, 0, 0.3848], ["Ag", "3a", 0, 0, 0], ["Pu", "9d", 0.5, 0, 0.5], ["O", "18h", 0.1283, 0.8717, 0.1725], ["O", "18h", 0.159, 0.841, 0.9398]], "relaxed_in": "r²SCAN", "starting_structure": "a calculated one from the Alexandria database"}, "ground_state": {"method": "r²SCAN", "program": "dft", "energy_above_hull_meV_per_atom": 56, "magnetic_order": "ferrimagnetic", "kind_of_order_is_decided_in_this_method": false}, "notes_on_the_results": {"notes": ["Every transition is moved up by 1.17 eV, which makes the least direct gap 2.23 eV, as in HSE06. The band gap in HSE06 is 2.15 eV, and without phonons nothing is absorbed between the two.", "The transition across r²SCAN's least direct gap, at the zone-boundary point k = (0, 0, 1.5), is forbidden or nearly so: its Kane energy 2|p|²/m is under 0.01 eV. The first transition at that point whose mean Kane energy is 1 eV or more lies 1.99 eV higher.", "Some polarisation reaches 1 per μm at 2.25 eV, and at 2.73 eV all of them do, a spread of 0.48 eV. By axis, it is first reached at 2.25 eV across c and 2.73 eV along c.", "Up to 9 eV, the mean ε₂, smoothed by 0.1 eV, has peaks of 6.2 at 3.6 eV, 4.8 at 4.4 eV and 3.4 at 6.4 eV.", "The mean index rises by 0.2749 from 656 to 486 nm, for an Abbe number of 5.7, which doesn't count, since the crystal absorbs at or near those wavelengths.", "Sunlight (AM1.5G) offers 11.4 mA/cm² above the band gap of 2.15 eV, of which a film 500 nm thick on a mirror, with no reflection at its front, absorbs 9.3 by direct transitions. With only the radiative loss of a perfect absorber with that gap, a film's efficiency would be 15.8%. That is as uncertain as the absorption near the edge.", "The shift exceeds the gap that it corrects, so the strength of the absorption near the edge is uncertain. Where that absorption is strong, the index is uncertain too, even at long wavelengths. In a magnet one shift for all transitions is crude, and those within an ion's own shell, which colour many such crystals, are missing. With Pu, spin–orbit coupling could lower the edge by anything from almost nothing to about 1.2 eV, and no value from this spectrum is corrected for that. If p, d or f levels of Pu form a band edge, spin–orbit coupling mixes them, which can brighten a weak or forbidden transition, though not one that parity forbids, and can shrink the spread between polarisations. r²SCAN misplaces the f levels of Pu, so the transitions from or to them are unreliable.", "The order of its spins splits polarisations that the given structure makes alike, so the spread of the onsets is unsure, and the birefringence may owe something to that order.", "The remaining notes are on the crystal's structure and ground state.", "The ground state's moments on plutonium are the spins alone, without the orbital moments that spin–orbit coupling brings. The real moments on plutonium, and their order, may be quite different, or they may vanish.", "The magnetic order is undecided, since the lowest states are too close to rank with confidence."]}, "run_times": {"this_property": ["HSE06 single point with band energies, 2 runs (18 atoms, 3×3×3 k-mesh, bands at 6 k-points, spin-polarised): 5.6 to 9.2 min each on 16 vCPUs (Intel Xeon).", "PBEsol+U single point, 2 runs (18 atoms, 2×2×2 k-mesh, spin-polarised): 32 to 35 s each on 4 vCPUs (Intel Xeon).", "PBEsol+U search for the lowest filling of the orbitals (18 atoms, 2×2×2 k-mesh, spin-polarised, light settings): 37 s on 4 vCPUs (Intel Xeon).", "r²SCAN single point with independent-particle optics, 2 runs (18 atoms, 196 k-points, spin-polarised): 2.2 min (1 k-point for the optics, 61 empty bands) and 37 min (99 empty bands, k·p interpolation between the k-points) on 16 vCPUs (Intel Xeon).", "Together these used 15 vCPU-hours."]}}